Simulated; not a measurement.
{"material": "monolayer WSi₂N₄ on Cu(110)", "family": "contacts to monolayer semiconductors", "design": {"channel": "WSi2N4", "contact": "Cu", "face": "(110)"}, "system": "monolayer WSi₂N₄ on Cu(110)", "channel": "WSi₂N₄", "contact": "Cu", "contact_structure": "fcc", "contact_face": "(110)", "method": "One unstrained sheet on a slab of the contact, relaxed in r²SCAN+rVV10 by our DFT code, with 0.1 eV of Gaussian smearing, from a structure that the learned potential PET-MAD had chosen and relaxed. The free sheet's HSE06 band edges, with spin–orbit shifts from r²SCAN in VASP, are placed by the electrostatic potential at the sheet's innermost atoms. The values are the cells' weighted mean.", "check_against_measurements": {"summary": "Against published spectra of 18 monolayers on clean conductors (such as those of Bruix et al.), hole barriers were 0.20 eV off (root mean square, and 0.64 at worst), and the change from one channel to another 0.13 eV off, while three monolayer transistors' electron barriers (Xing et al. and Liu et al.) were 0.16 to 0.63 eV under the calculated ones. The change from one contact to another is much less sure: in those spectra it was 0.23 eV off, no better than predicting no change (0.20), and in devices, mostly of thicker flakes that were calculated as one sheet, it was 0.34 eV off against 0.42, a gain that rests on one laboratory's series, with only 5 of 14 large calculated changes measured at half their size or more. One more measured contact gave no result, as its relaxation didn't settle. A later comparison, with one spectrum each of MoSSe, WSSe, PtTe₂, phosphorene, arsenene and PbI₂ (such as that of Sakano et al.), was worse: their hole barriers were 0.38 eV off (0.73 for phosphorene), and a change of channel 0.41 eV, against 0.73 for predicting none. Beyond those, only the dichalcogenides of Mo and W, PtSe₂, InSe and GaSe were compared. The other properties, the metallic compounds and most of the other contacts weren't.", "properties": {"electron barrier": {"bar": "missed, with an error of 0.23 eV in a change of contact in spectra, against 0.20 for predicting no change, though it met the bar in devices and, over all the spectra, for a change of channel", "least_change_taken_as_resolved": "0.45 eV"}, "hole barrier": {"bar": "missed, with an error of 0.23 eV in a change of contact in spectra, against 0.20 for predicting no change, though it met the bar in devices and, over all the spectra, for a change of channel", "least_change_taken_as_resolved": "0.45 eV"}}, "failed": {"a barrier's change between two contacts, against spectra": "an error in a change of 0.23 eV, against a bar of 0.40 and 0.20 for predicting no change, though it beat that against devices"}}, "limits": "This is an ideal, clean and static contact to an undoped sheet, unlike a metal that is evaporated straight onto one. The free sheet's edges are moved rigidly, which leaves out the contact's screening of the gap and the mixing of their states. Barriers read from transistors can be far lower. Only pure Fe, Co and Ni have spin, and no charge density wave is looked for. The sheet can shift one thin slab's work function by up to about 0.3 eV.", "definitions": "The electron barrier is the sheet's conduction edge less the Fermi level, and the hole barrier the Fermi level less its valence edge. The spacing is between the two facing planes of atoms. The work of separation parts the two without letting either relax.", "free_sheet": {"structure": "MoSi₂N₄ type (α₁)", "lattice_A": [2.892, 2.892], "ionisation_energy_eV": 5.548, "electron_affinity_eV": 2.854}, "values": {"electron_barrier_eV": 0.442, "hole_barrier_eV": 2.252, "work_function_of_slab_underside_eV": 4.512, "vacuum_level_change_on_adding_sheet_eV": -1.213, "rigid_work_of_separation_J_per_m2": 0.516, "spacing_between_outer_planes_A": 2.609}, "cells": [{"contact_thickness": "7 planes", "contact_strains": [0.0151, -0.0054], "area_A2": 36.21, "weight": 0.5, "values": {"electron_barrier_eV": 0.455, "hole_barrier_eV": 2.239, "work_function_of_slab_underside_eV": 4.55, "vacuum_level_change_on_adding_sheet_eV": -1.242, "rigid_work_of_separation_J_per_m2": 0.519, "spacing_between_outer_planes_A": 2.609}, "largest_force_eV_per_A": 0.016, "structure_from_learned_potential": {"cell_A": [[0.0, 5.009, 0.0], [-7.23, -2.504, 0.0], [0.0, 0.0, 30.602]], "symbols": ["W", "N", "Si", "N", "N", "Si", "N", "W", "N", "Si", "N", "N", "Si", "N", "W", "N", "Si", "N", "N", "Si", "N", "W", "N", "Si", "N", "N", "Si", "N", "W", "N", "Si", "N", "N", "Si", "N", "Cu", "Cu", "Cu", "Cu", "Cu", "Cu", "Cu", "Cu", "Cu", "Cu", "Cu", "Cu", "Cu", "Cu", "Cu", "Cu", "Cu", "Cu", "Cu", "Cu", "Cu", "Cu", "Cu", "Cu", "Cu", "Cu", "Cu", "Cu"], "positions_A": [[-6.518, -0.797, 20.097], [-6.521, 0.872, 21.366], [-6.521, 0.869, 23.095], [-5.074, 0.035, 23.602], [-6.518, 0.877, 18.821], [-6.504, 0.869, 17.124], [-5.058, 0.037, 16.608], [-3.626, -0.799, 20.096], [-3.628, 0.87, 21.368], [-3.629, 0.869, 23.096], [-2.182, 0.035, 23.602], [-3.626, 0.883, 18.834], [-3.624, 0.867, 17.14], [-2.19, 0.037, 16.607], [-5.074, 1.708, 20.103], [-5.073, 3.378, 21.366], [-5.074, 3.374, 23.095], [-3.628, 2.54, 23.601], [-5.074, 3.367, 18.814], [-5.074, 3.38, 17.113], [-3.623, 2.537, 16.564], [-0.735, -0.797, 20.097], [-0.734, 0.872, 21.366], [-0.736, 0.869, 23.095], [0.71, 0.035, 23.601], [-0.734, 0.876, 18.82], [-0.743, 0.869, 17.122], [0.701, 0.035, 16.567], [-2.179, 1.708, 20.103], [-2.182, 3.378, 21.366], [-2.183, 3.374, 23.095], [-0.737, 2.539, 23.601], [-2.178, 3.368, 18.814], [-2.172, 3.38, 17.113], [-0.717, 2.54, 16.567], [0.081, 0.005, 14.383], [-3.613, -0.003, 14.338], [-0.083, 2.51, 14.382], [-3.618, 2.503, 14.39], [-5.425, 1.24, 13.17], [-1.806, 3.767, 13.169], [-5.425, -1.241, 13.169], [-1.806, 1.241, 13.171], [-3.615, 0.0, 11.936], [0.0, 2.504, 11.936], [-3.615, 2.504, 11.936], [0.0, 5.009, 11.936], [-1.807, 3.757, 10.652], [-5.422, -1.252, 10.652], [-1.807, 1.252, 10.652], [-5.422, 1.252, 10.652], [0.0, 2.504, 9.438], [-3.615, 2.504, 9.438], [0.0, 0.0, 9.438], [-3.615, 0.0, 9.438], [-5.422, -1.252, 8.116], [-1.807, 1.252, 8.116], [-5.422, 1.252, 8.116], [-1.807, 3.757, 8.116], [-3.615, 2.504, 7.0], [0.0, 0.0, 7.0], [-3.615, 0.0, 7.0], [0.0, 2.504, 7.0]]}, "structure_after_dft": {"cell_A": [[0.0, 5.009, 0.0], [-7.23, -2.504, 0.0], [0.0, 0.0, 30.602]], "symbols": ["W", "N", "Si", "N", "N", "Si", "N", "W", "N", "Si", "N", "N", "Si", "N", "W", "N", "Si", "N", "N", "Si", "N", "W", "N", "Si", "N", "N", "Si", "N", "W", "N", "Si", "N", "N", "Si", "N", "Cu", "Cu", "Cu", "Cu", "Cu", "Cu", "Cu", "Cu", "Cu", "Cu", "Cu", "Cu", "Cu", "Cu", "Cu", "Cu", "Cu", "Cu", "Cu", "Cu", "Cu", "Cu", "Cu", "Cu", "Cu", "Cu", "Cu", "Cu"], "positions_A": [[-6.538, -0.802, 20.239], [-6.539, 0.868, 21.491], [-6.539, 0.868, 23.226], [-5.093, 0.033, 23.719], [-6.54, 0.87, 18.989], [-6.535, 0.869, 17.256], [-5.091, 0.034, 16.782], [-3.647, -0.802, 20.238], [-3.647, 0.867, 21.491], [-3.647, 0.867, 23.225], [-2.201, 0.033, 23.719], [-3.647, 0.874, 18.99], [-3.647, 0.867, 17.257], [-2.204, 0.034, 16.781], [-5.093, 1.703, 20.241], [-5.092, 3.373, 21.49], [-5.093, 3.372, 23.225], [-3.647, 2.537, 23.719], [-5.092, 3.368, 18.985], [-5.095, 3.376, 17.25], [-3.647, 2.539, 16.746], [-0.756, -0.802, 20.239], [-0.754, 0.868, 21.491], [-0.755, 0.868, 23.226], [0.691, 0.033, 23.719], [-0.754, 0.869, 18.989], [-0.759, 0.869, 17.256], [0.686, 0.034, 16.762], [-2.201, 1.703, 20.241], [-2.202, 3.373, 21.49], [-2.201, 3.372, 23.225], [-0.755, 2.537, 23.719], [-2.202, 3.368, 18.985], [-2.198, 3.376, 17.251], [-0.75, 2.538, 16.764], [0.03, -0.004, 14.159], [-3.613, -0.004, 14.133], [-0.029, 2.5, 14.155], [-3.617, 2.5, 14.186], [-5.421, 1.245, 13.021], [-1.808, 3.757, 13.02], [-5.421, -1.251, 13.02], [-1.808, 1.246, 13.021], [-3.615, 0.0, 11.737], [0.0, 2.504, 11.737], [-3.615, 2.504, 11.737], [0.0, 5.009, 11.737], [-1.807, 3.757, 10.49], [-5.422, -1.252, 10.49], [-1.807, 1.252, 10.49], [-5.422, 1.252, 10.49], [0.0, 2.504, 9.263], [-3.615, 2.504, 9.263], [0.0, 0.0, 9.263], [-3.615, 0.0, 9.263], [-5.422, -1.252, 7.955], [-1.807, 1.252, 7.955], [-5.422, 1.252, 7.955], [-1.807, 3.757, 7.955], [-3.615, 2.504, 6.836], [0.0, 0.0, 6.836], [-3.615, 0.0, 6.836], [0.0, 2.504, 6.836]]}}, {"contact_thickness": "8 planes", "contact_strains": [0.0151, -0.0054], "area_A2": 36.21, "weight": 0.5, "values": {"electron_barrier_eV": 0.43, "hole_barrier_eV": 2.264, "work_function_of_slab_underside_eV": 4.473, "vacuum_level_change_on_adding_sheet_eV": -1.185, "rigid_work_of_separation_J_per_m2": 0.512, "spacing_between_outer_planes_A": 2.609}, "largest_force_eV_per_A": 0.009, "structure_from_learned_potential": {"cell_A": [[0.0, 5.009, 0.0], [-7.23, -2.504, 0.0], [0.0, 0.0, 31.869]], "symbols": ["W", "N", "Si", "N", "N", "Si", "N", "W", "N", "Si", "N", "N", "Si", "N", "W", "N", "Si", "N", "N", "Si", "N", "W", "N", "Si", "N", "N", "Si", "N", "W", "N", "Si", "N", "N", "Si", "N", "Cu", "Cu", "Cu", "Cu", "Cu", "Cu", "Cu", "Cu", "Cu", "Cu", "Cu", "Cu", "Cu", "Cu", "Cu", "Cu", "Cu", "Cu", "Cu", "Cu", "Cu", "Cu", "Cu", "Cu", "Cu", "Cu", "Cu", "Cu", "Cu", "Cu", "Cu", "Cu"], "positions_A": [[-6.515, -0.798, 21.365], [-6.518, 0.871, 22.634], [-6.518, 0.868, 24.363], [-5.072, 0.034, 24.869], [-6.515, 0.876, 20.089], [-6.501, 0.869, 18.391], [-5.055, 0.038, 17.876], [-3.624, -0.799, 21.364], [-3.625, 0.87, 22.636], [-3.626, 0.868, 24.364], [-2.179, 0.034, 24.869], [-3.623, 0.882, 20.101], [-3.621, 0.867, 18.408], [-2.187, 0.037, 17.875], [-5.071, 1.707, 21.371], [-5.07, 3.377, 22.633], [-5.071, 3.373, 24.362], [-3.625, 2.539, 24.868], [-5.071, 3.367, 20.082], [-5.071, 3.38, 18.38], [-3.62, 2.537, 17.831], [-0.732, -0.798, 21.365], [-0.731, 0.871, 22.634], [-0.734, 0.868, 24.363], [0.713, 0.034, 24.868], [-0.731, 0.876, 20.088], [-0.74, 0.869, 18.39], [0.704, 0.035, 17.835], [-2.176, 1.707, 21.37], [-2.179, 3.377, 22.633], [-2.18, 3.373, 24.362], [-0.734, 2.539, 24.868], [-2.175, 3.367, 20.082], [-2.169, 3.38, 18.381], [-0.714, 2.54, 17.835], [0.081, 0.005, 15.65], [-3.614, -0.003, 15.603], [-0.083, 2.51, 15.65], [-3.618, 2.503, 15.657], [-5.426, 1.24, 14.434], [-1.806, 3.767, 14.433], [-5.425, -1.241, 14.433], [-1.806, 1.241, 14.435], [-3.615, 0.0, 13.199], [0.0, 2.504, 13.199], [-3.615, 2.504, 13.199], [0.0, 5.009, 13.199], [-1.807, 3.757, 11.92], [-5.422, -1.252, 11.92], [-1.807, 1.252, 11.92], [-5.422, 1.252, 11.92], [0.0, 2.504, 10.681], [-3.615, 2.504, 10.681], [0.0, 0.0, 10.681], [-3.615, 0.0, 10.681], [-5.422, -1.252, 9.432], [-1.807, 1.252, 9.432], [-5.422, 1.252, 9.432], [-1.807, 3.757, 9.432], [-3.615, 2.504, 8.13], [0.0, 0.0, 8.13], [-3.615, 0.0, 8.13], [0.0, 2.504, 8.13], [-1.807, 1.252, 7.0], [-5.422, 1.252, 7.0], [-1.807, 3.757, 7.0], [-5.422, -1.252, 7.0]]}, "structure_after_dft": {"cell_A": [[0.0, 5.009, 0.0], [-7.23, -2.504, 0.0], [0.0, 0.0, 31.869]], "symbols": ["W", "N", "Si", "N", "N", "Si", "N", "W", "N", "Si", "N", "N", "Si", "N", "W", "N", "Si", "N", "N", "Si", "N", "W", "N", "Si", "N", "N", "Si", "N", "W", "N", "Si", "N", "N", "Si", "N", "Cu", "Cu", "Cu", "Cu", "Cu", "Cu", "Cu", "Cu", "Cu", "Cu", "Cu", "Cu", "Cu", "Cu", "Cu", "Cu", "Cu", "Cu", "Cu", "Cu", "Cu", "Cu", "Cu", "Cu", "Cu", "Cu", "Cu", "Cu", "Cu", "Cu", "Cu", "Cu"], "positions_A": [[-6.536, -0.8, 21.506], [-6.537, 0.869, 22.757], [-6.537, 0.869, 24.492], [-5.091, 0.034, 24.985], [-6.538, 0.871, 20.256], [-6.534, 0.87, 18.523], [-5.089, 0.035, 18.049], [-3.645, -0.8, 21.504], [-3.645, 0.869, 22.757], [-3.645, 0.869, 24.492], [-2.199, 0.034, 24.985], [-3.645, 0.875, 20.256], [-3.646, 0.868, 18.523], [-2.202, 0.035, 18.048], [-5.091, 1.704, 21.507], [-5.09, 3.374, 22.757], [-5.091, 3.374, 24.491], [-3.645, 2.539, 24.985], [-5.09, 3.369, 20.252], [-5.094, 3.377, 18.518], [-3.645, 2.54, 18.013], [-0.754, -0.801, 21.506], [-0.752, 0.869, 22.757], [-0.753, 0.869, 24.492], [0.693, 0.034, 24.985], [-0.752, 0.87, 20.256], [-0.757, 0.87, 18.523], [0.688, 0.035, 18.029], [-2.199, 1.704, 21.507], [-2.2, 3.374, 22.757], [-2.199, 3.374, 24.491], [-0.753, 2.539, 24.985], [-2.2, 3.369, 20.252], [-2.197, 3.377, 18.518], [-0.749, 2.54, 18.031], [0.028, -0.004, 15.425], [-3.613, -0.004, 15.4], [-0.027, 2.501, 15.422], [-3.617, 2.499, 15.454], [-5.421, 1.246, 14.294], [-1.808, 3.757, 14.292], [-5.421, -1.252, 14.292], [-1.808, 1.246, 14.294], [-3.615, 0.0, 13.0], [0.0, 2.504, 13.0], [-3.615, 2.504, 13.0], [0.0, 5.009, 13.0], [-1.807, 3.757, 11.764], [-5.422, -1.252, 11.764], [-1.807, 1.252, 11.764], [-5.422, 1.252, 11.764], [0.0, 2.504, 10.517], [-3.615, 2.504, 10.517], [0.0, 0.0, 10.517], [-3.615, 0.0, 10.517], [-5.422, -1.252, 9.285], [-1.807, 1.252, 9.285], [-5.422, 1.252, 9.285], [-1.807, 3.757, 9.285], [-3.615, 2.504, 7.977], [0.0, 0.0, 7.977], [-3.615, 0.0, 7.977], [0.0, 2.504, 7.977], [-1.807, 1.252, 6.858], [-5.422, 1.252, 6.858], [-1.807, 3.757, 6.858], [-5.422, -1.252, 6.858]]}}], "run_times": ["starting structure from the learned potential PET-MAD, 2 runs (63 to 67 atoms): 72 to 93 s each on 16 vCPUs (AMD EPYC).", "r²SCAN+rVV10 relaxation in our DFT code, 2 runs (63 to 67 atoms): 794 to 1,462 s each on 16 vCPUs (Intel Xeon).", "r²SCAN+rVV10 single point in our DFT code, 2 runs (63 to 67 atoms): 222 to 343 s each on 16 vCPUs (AMD EPYC).", "r²SCAN+rVV10 single points on the whole and its two parts in our DFT code, 2 runs (63 to 67 atoms): 336 to 444 s each on 16 vCPUs (Intel Xeon)."]}